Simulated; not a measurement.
{"series": "Responses to fields and strains: Fluorite oxides with 2 N on anion sites and 1 anion vacancy, in a cell of 32 formula units, as a (111) film at +2% strain", "what_changes": "the host", "about": "These values are gathered from the members' own records, and the series may have further members that aren't given here. A pair of members is compared in the methods that have both. The methods disagree on it if two put it in opposite orders, each by more than any stated margin, and it's otherwise too close to tell if one is within that margin. Signs are counted likewise. A percentage is null where the mean size is within the margin. Agreement between methods doesn't show that they're right.", "quantities": [{"quantity": "the polar phase's static permittivity normal to the film", "methods_and_checks": ["DFT, for one domain at 0 K, from structures that the learned potential PET-MAD proposed. Each functional has its own relaxations. Against measurements, the static permittivity of stress-free cells in r²SCAN+rVV10 had errors of −31 to +145% (8 values) in HfO2 and its alloys and −11 to +27% (6 values) in ZrO2 and its alloys."], "members": [{"member": "Hf0.5Zr0.5O2", "r²SCAN+rVV10": 23.5, "r²SCAN": 24.3, "PBEsol": 24.8, "LDA": 23.4}, {"member": "HfO2", "r²SCAN+rVV10": 21.2, "r²SCAN": 22.0, "PBEsol": 22.5, "LDA": 21.4}, {"member": "ZrO2", "r²SCAN+rVV10": 27.1, "r²SCAN": 27.9, "PBEsol": 28.3, "LDA": 26.7}], "agreement": {"margin": 0.3, "all methods": {"on_each_member's_sign": {"agree": 3, "disagree": 0}, "on_each_pair's_order": {"agree": 3, "disagree": 0}}, "r²SCAN against r²SCAN+rVV10": {"on_each_member's_sign": {"agree": 3, "disagree": 0}, "on_each_pair's_order": {"agree": 3, "disagree": 0}, "mean_difference": 0.8, "mean_absolute_difference_as_percent_of_the_mean_size": 3.3, "mean_absolute_difference_in_changes_between_members_as_percent_of_their_mean_size": 0.0}, "PBEsol against r²SCAN+rVV10": {"on_each_member's_sign": {"agree": 3, "disagree": 0}, "on_each_pair's_order": {"agree": 3, "disagree": 0}, "mean_difference": 1.27, "mean_absolute_difference_as_percent_of_the_mean_size": 5.3, "mean_absolute_difference_in_changes_between_members_as_percent_of_their_mean_size": 1.7}, "LDA against r²SCAN+rVV10": {"on_each_member's_sign": {"agree": 3, "disagree": 0}, "on_each_pair's_order": {"agree": 3, "disagree": 0}, "mean_difference": -0.1, "mean_absolute_difference_as_percent_of_the_mean_size": 1.0, "mean_absolute_difference_in_changes_between_members_as_percent_of_their_mean_size": 10.2}}}, {"quantity": "the polar phase's e33, in C/m²", "methods_and_checks": ["DFT, for one domain at 0 K, from structures that the learned potential PET-MAD proposed. Each functional has its own relaxations. Signs are for an axis along the polarisation, as counted from the fluorite structure. This quantity wasn't checked against measurements in HfO2 or ZrO2."], "members": [{"member": "Hf0.5Zr0.5O2", "r²SCAN+rVV10": -1.18, "r²SCAN": -1.22, "PBEsol": -1.14, "LDA": -1.16}, {"member": "HfO2", "r²SCAN+rVV10": -1.19, "r²SCAN": -1.26, "PBEsol": -1.15, "LDA": -1.13}, {"member": "ZrO2", "r²SCAN+rVV10": -1.19, "r²SCAN": -1.12, "PBEsol": -1.14, "LDA": -1.23}], "agreement": {"margin": 0.015, "all methods": {"on_each_member's_sign": {"agree": 3, "disagree": 0}, "on_each_pair's_order": {"agree": 0, "disagree": 3}}, "r²SCAN against r²SCAN+rVV10": {"on_each_member's_sign": {"agree": 3, "disagree": 0}, "on_each_pair's_order": {"agree": 0, "disagree": 0, "too_close_to_tell": 3}, "mean_difference": -0.0133, "mean_absolute_difference_as_percent_of_the_mean_size": 5.1, "mean_absolute_difference_in_changes_between_members_as_percent_of_their_mean_size": null}, "PBEsol against r²SCAN+rVV10": {"on_each_member's_sign": {"agree": 3, "disagree": 0}, "on_each_pair's_order": {"agree": 0, "disagree": 0, "too_close_to_tell": 3}, "mean_difference": 0.0433, "mean_absolute_difference_as_percent_of_the_mean_size": 3.7, "mean_absolute_difference_in_changes_between_members_as_percent_of_their_mean_size": null}, "LDA against r²SCAN+rVV10": {"on_each_member's_sign": {"agree": 3, "disagree": 0}, "on_each_pair's_order": {"agree": 0, "disagree": 0, "too_close_to_tell": 3}, "mean_difference": 0.0133, "mean_absolute_difference_as_percent_of_the_mean_size": 3.4, "mean_absolute_difference_in_changes_between_members_as_percent_of_their_mean_size": null}}}, {"quantity": "the polar phase's d33 with its plane clamped, in pm/V", "methods_and_checks": ["DFT, for one domain at 0 K, from structures that the learned potential PET-MAD proposed. Each functional has its own relaxations. Signs are for an axis along the polarisation, as counted from the fluorite structure. This quantity wasn't checked against measurements in HfO2 or ZrO2."], "members": [{"member": "Hf0.5Zr0.5O2", "r²SCAN+rVV10": -0.55, "r²SCAN": -0.78, "PBEsol": -0.42, "LDA": 0.0}, {"member": "HfO2", "r²SCAN+rVV10": -0.53, "r²SCAN": -0.8, "PBEsol": -0.44, "LDA": -0.09}, {"member": "ZrO2", "r²SCAN+rVV10": 0.22, "r²SCAN": 0.02, "PBEsol": 0.37, "LDA": 0.99}], "agreement": {"margin": 0.05, "all methods": {"on_each_member's_sign": {"agree": 1, "disagree": 0, "too_close_to_tell": 2}, "on_each_pair's_order": {"agree": 2, "disagree": 0, "too_close_to_tell": 1}}, "r²SCAN against r²SCAN+rVV10": {"on_each_member's_sign": {"agree": 2, "disagree": 0, "too_close_to_tell": 1}, "on_each_pair's_order": {"agree": 2, "disagree": 0, "too_close_to_tell": 1}, "mean_difference": -0.233, "mean_absolute_difference_as_percent_of_the_mean_size": 53.8, "mean_absolute_difference_in_changes_between_members_as_percent_of_their_mean_size": 9.1}, "PBEsol against r²SCAN+rVV10": {"on_each_member's_sign": {"agree": 3, "disagree": 0}, "on_each_pair's_order": {"agree": 2, "disagree": 0, "too_close_to_tell": 1}, "mean_difference": 0.123, "mean_absolute_difference_as_percent_of_the_mean_size": 28.5, "mean_absolute_difference_in_changes_between_members_as_percent_of_their_mean_size": 7.8}, "LDA against r²SCAN+rVV10": {"on_each_member's_sign": {"agree": 2, "disagree": 0, "too_close_to_tell": 1}, "on_each_pair's_order": {"agree": 2, "disagree": 0, "too_close_to_tell": 1}, "mean_difference": 0.587, "mean_absolute_difference_as_percent_of_the_mean_size": 135.4, "mean_absolute_difference_in_changes_between_members_as_percent_of_their_mean_size": 42.9}}}, {"quantity": "the tetragonal phase's static permittivity normal to the film, with its fourfold axis at about 55° to the film's normal", "methods_and_checks": ["DFT, for one domain at 0 K, from structures that the learned potential PET-MAD proposed. Each functional has its own relaxations. Against measurements, the static permittivity of stress-free cells in r²SCAN+rVV10 had errors of −31 to +145% (8 values) in HfO2 and its alloys and −11 to +27% (6 values) in ZrO2 and its alloys."], "members": [{"member": "Hf0.5Zr0.5O2", "note": "In every method the tetragonal cell has distorted with the cell's own period, and only 29 to 43% of the Hf and Zr that could have eight bonds keep them. That can halve its permittivity. The tetragonal phase's ions don't respond linearly to fields of ±1 MV/cm in r²SCAN+rVV10, so its linear values may hold only for much smaller ones.", "r²SCAN+rVV10": 26.8, "r²SCAN": 26.5, "PBEsol": 27.0, "LDA": 35.9}, {"member": "HfO2", "note": "In every method the tetragonal cell has distorted with the cell's own period, and only 21 to 29% of the Hf and Zr that could have eight bonds keep them. That can halve its permittivity.", "r²SCAN+rVV10": 24.6, "r²SCAN": 25.5, "PBEsol": 26.1, "LDA": 24.6}, {"member": "ZrO2", "note": "In every method the tetragonal cell has distorted with the cell's own period, and only 36 to 61% of the Hf and Zr that could have eight bonds keep them. That can halve its permittivity.", "r²SCAN+rVV10": 30.0, "r²SCAN": 29.1, "PBEsol": 31.1, "LDA": 27.7}], "agreement": {"margin": 0.3, "all methods": {"on_each_member's_sign": {"agree": 3, "disagree": 0}, "on_each_pair's_order": {"agree": 2, "disagree": 1}}, "r²SCAN against r²SCAN+rVV10": {"on_each_member's_sign": {"agree": 3, "disagree": 0}, "on_each_pair's_order": {"agree": 3, "disagree": 0}, "mean_difference": -0.1, "mean_absolute_difference_as_percent_of_the_mean_size": 2.6, "mean_absolute_difference_in_changes_between_members_as_percent_of_their_mean_size": 33.3}, "PBEsol against r²SCAN+rVV10": {"on_each_member's_sign": {"agree": 3, "disagree": 0}, "on_each_pair's_order": {"agree": 3, "disagree": 0}, "mean_difference": 0.933, "mean_absolute_difference_as_percent_of_the_mean_size": 3.4, "mean_absolute_difference_in_changes_between_members_as_percent_of_their_mean_size": 24.1}, "LDA against r²SCAN+rVV10": {"on_each_member's_sign": {"agree": 3, "disagree": 0}, "on_each_pair's_order": {"agree": 2, "disagree": 1}, "mean_difference": 2.27, "mean_absolute_difference_as_percent_of_the_mean_size": 14.0, "mean_absolute_difference_in_changes_between_members_as_percent_of_their_mean_size": 211.1}}}, {"quantity": "the monoclinic phase's static permittivity normal to the film, with its long axis (when stress-free) at about 55° to the film's normal, its twofold axis at about 55° to the film's normal and the normal within its obtuse angle", "methods_and_checks": ["DFT, for one domain at 0 K, from structures that the learned potential PET-MAD proposed. Each functional has its own relaxations. Against measurements, the static permittivity of stress-free cells in r²SCAN+rVV10 had errors of −31 to +145% (8 values) in HfO2 and its alloys and −11 to +27% (6 values) in ZrO2 and its alloys."], "members": [{"member": "Hf0.5Zr0.5O2", "r²SCAN+rVV10": 20.5, "r²SCAN": 20.9, "PBEsol": 21.3, "LDA": 20.2}, {"member": "HfO2", "r²SCAN+rVV10": 18.9, "r²SCAN": 19.2, "PBEsol": 19.7, "LDA": 18.8}, {"member": "ZrO2", "r²SCAN+rVV10": 21.6, "r²SCAN": 22.0, "PBEsol": 22.4, "LDA": 21.0}], "agreement": {"margin": 0.2, "all methods": {"on_each_member's_sign": {"agree": 3, "disagree": 0}, "on_each_pair's_order": {"agree": 3, "disagree": 0}}, "r²SCAN against r²SCAN+rVV10": {"on_each_member's_sign": {"agree": 3, "disagree": 0}, "on_each_pair's_order": {"agree": 3, "disagree": 0}, "mean_difference": 0.367, "mean_absolute_difference_as_percent_of_the_mean_size": 1.8, "mean_absolute_difference_in_changes_between_members_as_percent_of_their_mean_size": 3.7}, "PBEsol against r²SCAN+rVV10": {"on_each_member's_sign": {"agree": 3, "disagree": 0}, "on_each_pair's_order": {"agree": 3, "disagree": 0}, "mean_difference": 0.8, "mean_absolute_difference_as_percent_of_the_mean_size": 3.9, "mean_absolute_difference_in_changes_between_members_as_percent_of_their_mean_size": 0.0}, "LDA against r²SCAN+rVV10": {"on_each_member's_sign": {"agree": 3, "disagree": 0}, "on_each_pair's_order": {"agree": 3, "disagree": 0}, "mean_difference": -0.333, "mean_absolute_difference_as_percent_of_the_mean_size": 1.6, "mean_absolute_difference_in_changes_between_members_as_percent_of_their_mean_size": 18.5}}}]}